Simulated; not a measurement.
{"formula": "CsTl2CaCl5", "space_group": "Immm", "property": "band gap", "method": {"name": "HSE06, without phonons or spin–orbit coupling, but for the values that name the coupling", "program": "dft", "known_error": "In our tests on ten halides of Tl or Pb, HSE06 without spin–orbit coupling missed the measured gap by 0.3 eV on average, either way."}, "notes": ["The change that spin–orbit coupling makes to the gap is from HSE06 made self-consistent with it.", "In our tests on five halides of Tl or Pb, HSE06's gap with the coupling was 0.4 to 1.0 eV narrower than the measured one.", "Coordinates of k are in the reciprocal axes of the conventional cell."], "structure": {"cell": {"a": 5.203, "b": 7.499, "c": 15.221}, "sites": [["Cs", "2a", 0, 0, 0], ["Tl", "4j", 0.5, 0, 0.2901], ["Ca", "2c", 0.5, 0.5, 0], ["Cl", "2d", 0.5, 0, 0.5], ["Cl", "8l", 0, 0.2482, 0.3704]], "relaxed_in": "r²SCAN+rVV10", "starting_structure": "a calculated one from the Alexandria database"}, "values": {"band_gap_eV": 4.98, "gap_type": "direct", "valence_top_at": "zone-boundary point k = (0, 0, 1)", "conduction_bottom_at": "zone-boundary point k = (0, 0, 1)", "least_direct_gap_eV": 4.98, "band_gap_with_spin_orbit_eV": 4.64, "least_direct_gap_with_spin_orbit_eV": 4.64}, "ground_state": {"method": "r²SCAN+rVV10", "program": "dft", "energy_above_hull_meV_per_atom": 55, "band_gap_eV": 4.37, "band_gap_with_spin_orbit_eV": 4.01, "magnetic_order": "none"}, "run_times": {"this_property": ["HSE06 single point with band energies (9 atoms, 16 k-points, bands at 6 k-points): 6 s on 16 vCPUs (AMD EPYC).", "HSE06 single point (9 atoms, 16 k-points): 7 s on 16 vCPUs (Intel Xeon).", "HSE06+SOC single point (9 atoms, 16 k-points): 18 s on 16 vCPUs (AMD EPYC).", "Together these used 8.3 vCPU-minutes."]}}